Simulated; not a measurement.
{"formula": "BaPtBi", "space_group": "C2/m", "property": "relaxed structure and formation energy", "method": {"name": "r²SCAN+rVV10", "program": "dft"}, "notes": ["A learned potential took the relaxation's first steps, and DFT finished it. No distortion of lower symmetry was looked for, except any that an order of spins or orbitals brings, so the crystal may be unstable against one.", "The hull is built from a list of measured and predicted phases of these elements, in the same method. Most of those were relaxed by a learned potential and then loosely by DFT, which in a few left the potential's cell as it was.", "In our tests the cohesive energies of 22 transition metals missed by 0.4 eV per atom on average, and a compound carries its elements' errors in proportion.", "Without spin–orbit coupling, which lowers free atoms of Tl, Pb, Bi and Po, the cohesive energy is too high.", "The states at the Fermi level are averaged over about 0.1 eV.", "The formation energy is relative to bcc Ba, fcc Pt and rhombohedral Bi."], "caution": "Some of these results are doubtful; see the notes after them.", "values": {"formation_energy_eV_per_atom": -0.859, "energy_above_hull_meV_per_atom": 15, "cohesive_energy_eV_per_atom": 4.49, "band_gap_eV": 0.0, "states_at_fermi_level_per_eV_per_atom": 0.48, "unenhanced_sommerfeld_coefficient_mJ_per_K2_per_mol_of_atoms": 1.13, "density_g_per_cm3": 9.74, "volume_Å3_per_atom": 30.76, "magnetic_order": "none", "formation_energy_with_spin_orbit_eV_per_atom": -0.808, "band_gap_with_spin_orbit_eV": 0.0, "states_at_fermi_level_with_spin_orbit_per_eV_per_atom": 0.59, "dimensions_of_bonding": 3, "is_polar": false, "nearest_neighbours_Å": {"Pt–Bi": 2.72, "Ba–Pt": 3.13}, "neighbours": {"Ba": "4 Pt (1 at 3.13, 2 at 3.47 and 1 at 3.66 Å) and 5 Bi (1 at 3.67, 2 at 3.69 and 2 at 3.73 Å) [2 more Bi at 4.09 Å]", "Pt": "3 Bi (2 at 2.72 and 1 at 2.96 Å), 2 Pt at 2.79 Å and 4 Ba (1 at 3.13, 2 at 3.47 and 1 at 3.66 Å)", "Bi": "3 Pt (2 at 2.72 and 1 at 2.96 Å), 5 Ba (1 at 3.67, 2 at 3.69 and 2 at 3.73 Å) and 1 Bi at 3.70 Å [2 more Ba at 4.09 Å]"}, "lowest_mixture_of_other_formulas": [{"formula": "BaPt2Bi2", "space_group": "P2_1/m", "share_of_atoms": 0.5, "formation_energy_eV_per_atom": -0.691, "structure_is_by_analogy": true}, {"formula": "Ba5Bi4", "space_group": "Cmce", "share_of_atoms": 0.3, "formation_energy_eV_per_atom": -1.187, "structure_is_by_analogy": true}, {"formula": "BaPt2", "space_group": "Fd-3m", "share_of_atoms": 0.2, "formation_energy_eV_per_atom": -0.863, "structure_is_from": "the Materials Project"}], "energy_above_that_mixture_meV_per_atom": 15}, "structure": {"cell": {"a": 13.103, "b": 4.55, "c": 6.345, "beta": 102.64}, "sites": [["Ba", "4i", 0.1203, 0, 0.2913], ["Pt", "4i", 0.2143, 0, 0.8784], ["Bi", "4i", 0.3954, 0, 0.2511]], "relaxed_in": "r²SCAN+rVV10", "before_relaxation": {"source": "a calculated one from the Alexandria database", "space_group": "C2/m", "cell": {"a": 13.34, "b": 4.611, "c": 6.424, "beta": 102.62}, "sites": [["Ba", "4i", 0.1224, 0, 0.2945], ["Pt", "4i", 0.2152, 0, 0.875], ["Bi", "4i", 0.3955, 0, 0.2453]]}}, "notes_on_the_results": {"notes": ["The values with spin–orbit coupling rest on a further run, with no atom moved. All the others leave it out. In our tests on four compounds of Pb, formation energies lay 0.12 eV per atom below measured enthalpies on average without the coupling, and 0.03 below with it. The coupling's change in the states at the Fermi level is only rough, above all near a band's edge, since its tetrahedra aren't corrected for the bands' curvature.", "Another structure of this formula, one built by analogy with a form of BaPtSb, in space group P-6m2, lies 5 meV per atom below the crystal, which counts as a tie, and has nearly the same volume.", "The relaxed crystal is itself among the listed phases, one from Alexandria.", "No lower state came from starting with parallel or opposed spins."], "on_the_method": {"known_error": "On compounds with a large volume per atom in our tests, it missed measured formation enthalpies by 0.06 eV per atom and volumes by 1.7% on average. Its competing phases and elements may have used any of our builds. Put on one zero, their energies agreed within 0.13 meV per atom in nine of ten, but about one magnetic run in fifty ended in another state."}}, "run_times": {"relaxation_and_ground_state": ["The learned potential PET-MAD, first guess at the structure, which DFT may not use (6 atoms): 15 s on 4 vCPUs (AMD EPYC).", "r²SCAN+rVV10 single point, 4 runs (6 atoms): from 10 s (192 k-points, light settings) to 20 s (240 k-points, light settings) on 4 vCPUs (Intel Xeon), summing to 64 s.", "r²SCAN+rVV10 single point, 9 runs: from 5 s (6 atoms, 192 k-points, spin-polarised, light settings) to 12 s (6 atoms, 512 k-points) on 16 vCPUs, summing to 72 s.", "r²SCAN+rVV10 relaxation (6 atoms, 192 k-points, 6 steps): 10 s on 16 vCPUs (Intel Xeon).", "r²SCAN+rVV10 single point with band energies (6 atoms, 240 k-points, bands at 341 k-points): 11 s on 16 vCPUs (AMD EPYC).", "r²SCAN+rVV10 single point with density of states (6 atoms, 135 k-points, 1,080-point k-mesh for the density of states): 27 s on 16 vCPUs (Intel Xeon).", "r²SCAN+rVV10+SOC single point with density of states (6 atoms, 135 k-points, 1,080-point k-mesh for the density of states): 43 s on 16 vCPUs (Intel Xeon).", "Together these used 49 vCPU-minutes."]}}